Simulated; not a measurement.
{"property": "adsorption energy", "adsorbate": "HCl", "adsorbate_name": "hydrogen chloride", "adsorbate_formula": "HCl", "surface": "bare α-MoO₃(010)", "series": ["Adsorption of the hydrides of Si, P, S and Cl on bare α-MoO₃(010), changing the element", "Adsorption of the hydrogen halides on bare α-MoO₃(010), changing the halogen", "Adsorption of HCl on bare oxides, changing the oxide"], "definition": "The energy of the slab with one adsorbate, less those of the relaxed clean slab and the free adsorbate, so that a negative one means binding. It has no zero-point, thermal or spin–orbit term.", "method": "Plane-wave PAW DFT, with a dipole correction and Gaussian smearing of 0.01 eV, extrapolated to none. r²SCAN+rVV10 relaxed the slabs at a cutoff of 570 eV with a shifted 2×2 mesh. rev-vdW-DF2, RPBE-D3, HSE06-D3 and ωB97M-V are self-consistent single points on those structures, at 510 eV (570 for ωB97M-V). D3 is the dftd3 library's, with zero damping for RPBE and Becke–Johnson damping for HSE06. The free adsorbate is in a box, at Γ. The DFT code's cutoffs are the middle of a smooth edge, and its single points have its search for lower electronic states. The slab's runs have no spin, and that with the adsorbate was tested for a magnetic state.", "slab": "The slab was cut from the bulk crystal, with one double layer of octahedra, of which the lower Mo and two in three of their O are held. Its cell has 54 O and 18 Mo, and one adsorbate on one side, which is 0.77 per nm².", "search": "The learned potential PET-MAD with D3 proposed poses from 80 starts and 24 further moves. DFT took a few steps in 7 trials, and went on to relax 4. The search was for the whole molecule, and didn't look for its reactions, whose products may lie much lower. Starts were put in contact, so a barrier may lie between the gas and a structure here.", "known_errors": "Against 25 measured energies of small molecules on bare MgO, TiO₂ and ZnO, r²SCAN+rVV10 passed our check. It missed them by 0.12 eV on average (20% of their mean), always binding too strongly, and changes between like cases by 0.08 eV (23%). The other methods' errors in the energies were 9% in rev-vdW-DF2, 17% in RPBE-D3, 24% in HSE06-D3 and 19% in ωB97M-V. None of those adsorbates had Cl, so this case counts as unchecked. In 76 adsorptions of molecules on silicon and, less often, its oxide and nitride, mostly weak ones, the mean differences from our values corrected to CCSD(T) were 8% (0.05 eV) for r²SCAN+rVV10, 10% for rev-vdW-DF2, 12% for ωB97M-V, 15% for RPBE-D3 and 17% for HSE06-D3. In 70 random cases, two searches that were at least as thorough as this one differed by over 0.05 eV in five (by up to 1.2 eV, or about 50%), and in a sixth only one of them found a minimum with the molecule whole. So a lower structure is missed in a few per cent or more. In 25 cases, 1.3 to 2 times the area moved the energy by 0.02 eV on average (1%), and 0.19 at most. In 27 cases on nine crystalline faces, a slab half as thick again moved it by 0.01 eV on average (1%) and 0.08 at most, but on rutile TiO₂(110) the thickness moved it by up to 0.3 eV (12%).", "notes": ["The face's indices are those of the setting Pbnm. The slab is one sheet, which is too thin for a step that removes Mo."], "adsorption_energy_eV": {"r²SCAN+rVV10": -0.19, "rev-vdW-DF2": -0.14, "RPBE-D3": -0.15, "HSE06-D3": -0.19, "ωB97M-V": -0.17}, "agreement": "The 5 functionals agree on the sign. They span 0.05 eV, or 26% of r²SCAN+rVV10's value.", "in_r²SCAN+rVV10": {"geometry": {"about": "A bond here is a distance within 0.4 Å of the sum of two covalent radii, or 0.3 Å with H.", "binding": "No atom of it is within bonding distance of the surface. It donates 1 hydrogen bond.", "hydrogen_bonds_ang": [{"adsorbate Cl–H···O": 2.19}], "height_of_its_lowest_Cl_over_the_outermost_O_ang": 1.69, "its_most_changed_bonds_free_and_adsorbed_ang": {"Cl–H": [[1.278, 1.283]]}, "largest_move_in_the_slab_but_for_H_ang": {"O": 0.09}, "shortest_distance_to_its_periodic_images_ang": 10.15}, "parts_of_the_energy_eV": {"straining_the_slab": 0.02, "straining_the_adsorbate": 0.0, "joining_the_two_in_those_shapes": -0.21}, "rVV10's_term_within_the_whole_eV": -0.11, "bader_charges_e": {"net_on_the_adsorbate's_atoms": 0.02, "at_its_closest_bonds_before_and_after": {"adsorbate H": [0.29, 0.32], "surface O (which had bonds to 1 Mo)": [-0.7, -0.74]}}, "dipole_of_the_free_adsorbate_debye": 1.12, "shift_of_the_vacuum_level_on_adsorption_eV": 0.02, "vibrations": {"about": "Harmonic and unscaled. The slab is fixed. Modes against the surface are rough, and those under 100 cm⁻¹ aren't listed.", "free_per_cm": [2974], "adsorbed_per_cm": [2913, 208, 178], "change_of_zero_point_energy_on_adsorption_eV": 0.03}, "structure": {"about": "In Å, from the slab's nearest atom, with z along the outward normal.", "cell_ang": [[11.036, 0.0, 0.0], [0.0, 11.71, 0.0], [0.0, 0.0, 23.0]], "adsorbate": ["Cl -1.92 -2.04 1.68", "H -1.00 -1.16 1.56"], "nearest_atoms_of_the_slab": ["O 0.00 0.00 0.00", "O -3.76 -3.98 -0.01", "O 0.04 -3.98 -0.02", "O -3.77 0.03 0.00", "Mo -0.03 0.13 -1.67", "O -0.03 -2.03 -1.86", "O -3.72 -2.03 -1.85", "O -1.87 -0.17 -2.18", "Mo -3.72 -3.77 -1.66", "Mo -0.03 -3.78 -1.67"]}}, "orbital_levels_from_the_vacuum_eV": {"about": "A thin slab's edges differ from a thick crystal's, and may be those of either face. An empty level within 1.2 eV of the vacuum is left out.", "r²SCAN+rVV10": {"clean_slab_over_the_whole_zone": {"highest_filled": -8.9, "lowest_empty": -6.58}, "free_adsorbate": {"highest_filled": -8.34}, "clean_slab_on_the_mesh": {"highest_filled": -9.01, "lowest_empty": -6.4}, "with_the_adsorbate_on_the_mesh": {"highest_filled": -8.48, "lowest_empty": -6.41, "shares_of_those_on_the_adsorbate": [0.93, 0.0]}}, "HSE06": {"clean_slab_over_the_whole_zone": {"highest_filled": -9.62, "lowest_empty": -6.35}, "free_adsorbate": {"highest_filled": -9.09}, "clean_slab_on_the_mesh": {"highest_filled": -9.74, "lowest_empty": -6.15}, "with_the_adsorbate_on_the_mesh": {"highest_filled": -9.17, "lowest_empty": -6.17, "shares_of_those_on_the_adsorbate": [0.94, 0.0]}}}, "runs_below": "They are those on the slab with its adsorbate, and any that ran out of memory. The references' had like inputs, and are left out with their warnings. The first steps were stopped after six on purpose, which the DFT code can call a failure.", "run_times": ["search for poses with the learned potential PET-MAD-S 1.6.0 and D3 (74 atoms): 430 s on 16 vCPUs (Intel Xeon).", "r²SCAN+rVV10 first steps from several poses in the DFT code, 2 runs (74 atoms): 428 to 658 s each on 8 vCPUs (AMD EPYC, Intel Xeon).", "r²SCAN+rVV10 relaxation, 3 runs (74 atoms): 70 to 193 s each on 8 vCPUs (AMD EPYC).", "r²SCAN+rVV10 forces at displaced structures, for vibrations, in the DFT code (74 atoms): 648 s on 8 vCPUs (Intel Xeon).", "r²SCAN+rVV10 single point, 2 runs (74 atoms): 389 to 459 s each on 8 vCPUs (AMD EPYC, Intel Xeon).", "rev-vdW-DF2 and RPBE single points (74 atoms): 67 s on 8 vCPUs (AMD EPYC).", "HSE06 single point (74 atoms): 20 s on one H200.", "ωB97M-V single point (74 atoms): 34 s on one H200."]}